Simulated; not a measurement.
{"formula": "CuAu5", "space_group": "C2/m", "property": "Mössbauer parameters", "of": {"nucleus": "197Au"}, "method": {"name": "r²SCAN", "program": "dft", "known_error": "Those of linear gold(I) were 11 to 38% too small, and those of square-planar gold(III) up to 1.9 mm/s off, most of all where the measured one is near zero."}, "notes": ["Spin–orbit coupling is left out, which can move the gradients at and beside Au. In our tests it moved some heavy elements' by next to nothing, and Bi's in Bi₂Se₃ by over half.", "Where the asymmetry is near 1, the signs and Vzz's axis say little."], "caution": "Some of these results are doubtful; see the notes after them.", "structure": {"cell": {"a": 12.22, "b": 2.899, "c": 5.807, "beta": 103.59}, "sites": [["Cu", "2a", 0, 0, 0], ["Au", "2c", 0, 0, 0.5], ["Au", "4i", 0.3371, 0, 0.6769], ["Au", "4i", 0.3404, 0, 0.1595]], "relaxed_in": "r²SCAN", "starting_structure": "a calculated one from the Alexandria database"}, "values": {"sites": {"Au1": {"isomer_shift_mm_per_s": null, "quadrupole_splitting_mm_per_s": 0.39, "Vzz_1e21_V_per_m2": 3.64, "asymmetry": 0.34, "Vzz_axis": "towards a neighbouring Cu"}, "Au2": {"isomer_shift_mm_per_s": null, "quadrupole_splitting_mm_per_s": 0.5, "Vzz_1e21_V_per_m2": 4.49, "asymmetry": 0.61, "Vzz_axis": "at 33° to its shortest bond (to Cu)"}, "Au3": {"isomer_shift_mm_per_s": null, "quadrupole_splitting_mm_per_s": 0.41, "Vzz_1e21_V_per_m2": 3.48, "asymmetry": 0.88, "Vzz_axis": "at 32° to its shortest bond (to Cu)"}}}, "ground_state": {"method": "r²SCAN", "program": "dft", "energy_above_hull_meV_per_atom": 19, "magnetic_order": "none"}, "notes_on_the_results": {"notes": ["The parameters are for atoms at rest. Velocities are for the γ ray of 77.3 keV. The splitting has the sign of eQVzz, for the ground level's tabulated quadrupole moment Q of +547 mb (Stone, IAEA, INDC(NDS)-0833, 2021). A site's number counts its element's sites in the structure's order.", "At Au1 the isomer shift comes out as −0.44 mm/s.", "At Au2 the isomer shift comes out as −0.20 mm/s.", "At Au3 the isomer shift comes out as −0.26 mm/s.", "At Au3, a coarser mesh of k-points changes the quadrupole splitting by 0.03 mm/s.", "By Löwdin's projections in the DFT code, Au1's d orbitals hold 9.77 electrons, and dxy + dx²−y² − (dxz + dyz)/2 − dz² is 0.00, with z along the axis of Vzz; Au2's d orbitals hold 9.78 electrons, and dxy + dx²−y² − (dxz + dyz)/2 − dz² is −0.01, with z along the axis of Vzz; Au3's d orbitals hold 9.77 electrons, and dxy + dx²−y² − (dxz + dyz)/2 − dz² is 0.00, with z along the axis of Vzz. These counts move charge from anions to cations, so they compare only between sites with like neighbours, and to about 0.03 electron. A positive imbalance makes Vzz more positive, but uneven p orbitals, which aren't counted, often outweigh it.", "The isomer shift is against a source in Pt, from the density at the nucleus by a straight line that is fitted to the measured shifts of 12 sites. It misses those by nearly a fifth of their range, so the shift isn't given as a value.", "The remaining notes are on the crystal's structure and ground state.", "The crystal's relaxation began in space group Cm with 6 atoms in the primitive cell, and ended within 0.03 Å of the higher symmetry of space group C2/m.", "Another structure of this formula, one from Alexandria in space group P4/mmm, lies 18 meV per atom below the crystal."]}, "run_times": {"this_property": ["r²SCAN single point with electric field gradients (6 atoms, 4,320 k-points): 88 s on 16 vCPUs (Intel Xeon).", "r²SCAN single point with electric field gradients on a coarser k-mesh as a check (6 atoms, 2,160 k-points): 2.3 min on 4 vCPUs (Intel Xeon).", "r²SCAN single point (6 atoms, 972 k-points): 64 s on 4 vCPUs (Intel Xeon).", "Together these used 37 vCPU-minutes."]}}